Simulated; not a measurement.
{"formula": "Sr3BiAs", "space_group": "Pmmn", "property": "electronic permittivity and Born charges", "method": {"name": "HSE06 perturbation theory, with the ions held, on the structure from r²SCAN+rVV10", "program": "dft", "known_error": "In our tests of HSE06 on 19 crystals without moments, the electronic permittivity was typically 2% from the measured one, and at worst 35% too low."}, "notes": ["The indices and the reflectance, at normal incidence, hold well below the gap and above the vibrations, and the polarisability is by Clausius and Mossotti's relation. A single permittivity is a mean over directions, and the single index and the reflectance follow from the mean electronic permittivity. The principal indices are listed lowest first, and the birefringence is their spread.", "Tensors have x along a and y in the plane of a and b, and a Born tensor is that of the atom at its site's listed position, with a row for each direction of the field. An element's sites are numbered in the structure's order.", "The structure's stability wasn't tested in HSE06.", "The values leave out spin–orbit coupling.", "The remaining notes are on the crystal's structure and ground state.", "Without spin–orbit coupling, the gap in r²SCAN+rVV10 of a compound of Pb, Bi or Po can be far wider than the real one, as it is in PbTe and Bi₂Te₃.", "With spin–orbit coupling a gap in r²SCAN+rVV10 is usually too narrow, so it needn't be nearer the real one than the gap without."], "caution": "Some of these results are doubtful; see the notes after them.", "values": {"electronic_permittivity": 8.34, "refractive_index": 2.89, "principal_refractive_indices": [2.86, 2.892, 2.911], "birefringence": 0.052, "reflectance_below_the_gap": 0.236, "electronic_polarisability_Å3_per_formula_unit": 30.4, "electronic_permittivity_tensor": [[8.18, 0, 0], [0, 8.36, 0], [0, 0, 8.47]], "born_charges_e": [{"site": "Sr1", "mean": 1.78, "tensor": [[1.27, 0, 0], [0, 2.35, 0], [0, 0, 1.72]]}, {"site": "Sr2", "mean": 2.28, "tensor": [[2.52, 0, 0], [0, 1.99, 0.3], [0, 0.23, 2.33]]}, {"site": "Bi", "mean": -2.94, "tensor": [[-3.23, 0, 0], [0, -2.89, 0], [0, 0, -2.71]]}, {"site": "As", "mean": -3.4, "tensor": [[-3.07, 0, 0], [0, -3.45, 0], [0, 0, -3.68]]}]}, "structure": {"origin_choice": 2, "cell": {"a": 4.816, "b": 7.645, "c": 9.748}, "sites": [["Sr", "2a", 0.25, 0.25, 0.0714], ["Sr", "4e", 0.25, 0.012, 0.6596], ["Bi", "2b", 0.25, 0.75, 0.1524], ["As", "2a", 0.25, 0.25, 0.3938]], "relaxed_in": "r²SCAN+rVV10", "starting_structure": "a guess, made by putting other elements into another crystal's structure, and relaxing or resizing it with learned potentials"}, "ground_state": {"method": "r²SCAN+rVV10", "program": "dft", "energy_above_hull_meV_per_atom": 0, "magnetic_order": "none"}, "notes_on_the_results": {"notes": ["Those differ slightly, which adds to the error of any difference between the runs, and can by itself fail a check.", "The field's k-mesh was a little too coarse. So HSE06's response is corrected by two thirds of the change that r²SCAN shows from that mesh to a converged one, since HSE06's electronic permittivity changed by about that share in our tests. Uncorrected, the mean electronic permittivity is 8.10.", "Where the gap without exact exchange is narrow or closed, as it is here, HSE06's electronic permittivity can be far off.", "The remaining notes are on the crystal's structure and ground state.", "Learned potentials relaxed some other structures of this formula and put them higher, and DFT didn't calculate them, so one may still be lower."]}, "run_times": {"this_property": ["HSE06 single point (10 atoms, 24 k-points): 16 s on 16 vCPUs (AMD EPYC).", "HSE06 DFPT permittivity and Born charges with their ground state (10 atoms, 24 k-points): 17 min on 32 vCPUs (AMD EPYC).", "r²SCAN DFPT permittivity and Born charges with their ground state (10 atoms, 24 k-points): 58 s on 16 vCPUs (AMD EPYC).", "r²SCAN DFPT permittivity and Born charges with their ground state (10 atoms, 60 k-points, 160-point k-mesh for the density and further k-points of its own for the field's response): 1.8 min on 16 vCPUs (AMD EPYC).", "Together these used 9.8 vCPU-hours."]}}